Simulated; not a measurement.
{"formula": "AgCuF4", "space_group": "C2/c", "property": "refractive index and optical absorption", "method": {"name": "r²SCAN by independent particles, moved to HSE06's gap, without excitons, local fields, phonons or spin–orbit coupling", "program": "dft"}, "notes": ["If this gap lies between the filled and the empty d levels of Ag and Cu, HSE06 may overstate it, since in pyrite it sets such levels over 1 eV farther apart than GW does (Zhang and Jiang, 2021, Front. Chem. 9, 747972). The onsets would then be too high, and the index too low.", "The onsets share the error of HSE06's gap. In our one test on a compound with trivalent Cu, Ag or Au, the mixed-valent AgO, HSE06's gap was a few tenths of an eV narrower than the measured one, though it often overstates other metals' gaps between d levels."], "caution": "Some of these results are doubtful; see the notes after them.", "values": {"refractive_index_at_long_wavelengths": 2.9, "electronic_permittivity": 8.38, "refractive_index_at_589_nm": 1.23, "refractive_index_at_589_nm_by_polarisation": {"along b": 0.82, "at 20° from c": 0.57, "at 19° from a": 2.26}, "birefringence_at_long_wavelengths": 0.579, "birefringence_at_589_nm": 1.693, "abbe_number": null, "onset_of_direct_absorption_at_1_per_μm_eV": 1.31, "onset_above_band_gap_eV": 0.13, "onset_of_direct_absorption_at_10_per_μm_eV": 1.39, "direct_absorption_at_589_nm_per_μm": 50, "efficiency_of_an_ideal_solar_cell_0.5_μm_thick_by_direct_absorption_percent": 29.0}, "structure": {"cell": {"a": 6.941, "b": 10.234, "c": 5.447, "beta": 128.62}, "sites": [["Ag", "4e", 0, 0.1324, 0.25], ["Cu", "4e", 0, 0.61, 0.25], ["F", "8f", 0.1533, 0.2689, 0.6886], ["F", "8f", 0.2112, 0.4896, 0.2959]], "relaxed_in": "r²SCAN", "starting_structure": "a calculated one from the Alexandria database"}, "ground_state": {"method": "r²SCAN", "program": "dft", "energy_above_hull_meV_per_atom": 76, "magnetic_order": "none"}, "notes_on_the_results": {"notes": ["The shift to HSE06's gap, of 0.82 eV, is probably set by d or f levels. It would then be false for the other transitions, and this spectrum far from the real one.", "Every transition is moved up by 0.82 eV, which makes the least direct gap 1.28 eV, as in HSE06. The band gap in HSE06 is 1.18 eV, and without phonons nothing is absorbed between the two.", "The transition across r²SCAN's least direct gap, at Γ, is forbidden or nearly so: its Kane energy 2|p|²/m is under 0.01 eV. No transition at that point up to 3.0 eV higher has a mean Kane energy of 1 eV.", "The polarisations' onsets lie close together: their spread, from where one reaches 1 per μm to where all do, is 0.08 eV.", "Up to 8 eV, the mean ε₂, smoothed by 0.1 eV, has peaks of 25 at 1.6 eV, 1.9 at 4.8 eV and 2.5 at 6.0 eV.", "Light of 589 nm lies above the direct gap, so the index there is the real part of a complex one, which we haven't tested and which can change fast with the wavelength. The mean index doesn't rise from 656 nm to 486, where it is 1.98 and 1.18, so it has no Abbe number.", "Sunlight (AM1.5G) offers 41.1 mA/cm² above the band gap of 1.18 eV, of which a film 500 nm thick on a mirror, with no reflection at its front, absorbs 35.7 by direct transitions. With only the radiative loss of a perfect absorber with that gap, a film's efficiency would be 29.0%. That is as uncertain as the absorption near the edge.", "The shift exceeds the gap that it corrects, so the strength of the absorption near the edge is uncertain.", "In hindsight, the test on AgO probably shows no error of HSE06's.", "The remaining notes are on the crystal's structure and ground state.", "Another structure of this formula, one built by analogy with a form of AgAuF₄, in space group I4/mcm, lies 28 meV per atom below the crystal.", "In r²SCAN, a gap as narrow as this crystal's is often half the real one, or less."], "on_the_method": {"known_error": "In our test on pyrite, in which so large a shift was set by d levels, this method put the edge of absorption over 1 eV too high."}}, "run_times": {"this_property": ["HSE06 single point with band energies (12 atoms, 90 k-points, bands at 6 k-points): 25 s on 16 vCPUs (AMD EPYC).", "r²SCAN single point with independent-particle optics (12 atoms, 200 k-points, 100-point k-mesh for the optics, 101 bands, k·p interpolation between the k-points): 34 s on 4 vCPUs (AMD EPYC).", "r²SCAN single point with independent-particle optics (12 atoms, 200 k-points, 1 k-point for the optics, 15 empty bands): 25 s on 4 vCPUs (AMD EPYC).", "Together these used 11 vCPU-minutes."]}}